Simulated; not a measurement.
{"formula": "Mn3FeS6", "space_group": "R-3", "property": "band gap", "method": {"name": "HSE06, without phonons or spin–orbit coupling", "program": "dft", "known_error": "In our tests HSE06 and r²SCAN disagreed on which magnets are half-metals, as on Co₂MnSi and Co₂FeSi, and we have no test of one spin's gap against measurement."}, "notes": ["HSE06 exaggerates a metal's splitting of the spins, and can make a half-metal of one that really has no such gap, or no moments.", "The calculation keeps the crystal's symmetry, so it could miss a gap that needs orbitals or charges to order, or atoms to pair.", "The remaining notes are on the crystal's structure and ground state.", "Without a U, r²SCAN can turn an insulating sulfide or selenide with moments into a metal, as r²SCAN did GaV₄S₈ in our tests, though most such metals had no gap in HSE06 either.", "r²SCAN can give a metal moments that are too large, or that the real one lacks, and can choose the wrong order."], "values": {"band_gap_eV": 0.0, "gap_of_one_spin_eV": 2.61}, "structure": {"cell": {"a": 6.015, "c": 16.932}, "sites": [["Mn", "3a", 0, 0, 0], ["Mn", "6c", 0, 0, 0.3254], ["Fe", "3b", 0, 0, 0.5], ["S", "18f", 0.0143, 0.3461, 0.2535]], "relaxed_in": "r²SCAN", "starting_structure": "a calculated one from the Open Quantum Materials Database"}, "ground_state": {"method": "r²SCAN", "program": "dft", "energy_above_hull_meV_per_atom": 53, "band_gap_eV": 0.0, "magnetic_order": "ferrimagnetic"}, "notes_on_the_results": {"notes": ["It is a half-metal in HSE06: the minority spin has a gap of 2.61 eV, with the Fermi level about 0.9 eV above the gap's lower edge.", "In r²SCAN it is a half-metal too."]}, "run_times": {"this_property": ["HSE06 single point with band energies, 2 runs (10 atoms, 98 k-points, bands at 11 k-points, spin-polarised): 3.8 min each on 16 vCPUs (AMD EPYC).", "PBEsol+U single point, 6 runs (10 atoms, 16 k-points, spin-polarised): 3 to 18 s each on 4 vCPUs, summing to 55 s.", "PBEsol+U search for the lowest filling of the orbitals (10 atoms, 16 k-points, spin-polarised, light settings): 5 s on 4 vCPUs (Intel Xeon Platinum 8488C).", "Together these used 2.1 vCPU-hours."]}}